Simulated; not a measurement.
{"formula": "Eu5Zr3S12", "space_group": "P-62m", "property": "vacancy", "of": {"defect": "S vacancy", "site": ["S", "3f", 0.5327, 0, 0], "charge": 0}, "method": {"name": "r²SCAN supercell, relaxed in a fixed cell", "program": "dft", "known_error": "In 25 pure metals the vacancy's energy was 0.3 eV from the measured one on average and up to 1.1 eV off; no alloy or metallic compound was checked, and of magnetic compounds only two oxides, whose O vacancies were 0.3 and 0.9 eV too high."}, "notes": ["It is in a ferromagnetic supercell of 60 atoms that repeats every 11.7 Å.", "Without a U, a semilocal functional misjudges the 4f shell of Eu. So a vacancy that changes the number of 4f electrons may be 1 eV or more off, and in an oxide one that adds to them is probably too cheap.", "In the compound the chemical potential of S is at most its element's, and wherever it is lower, the vacancy costs less by as much.", "An element's sites are numbered in the order in which the structure lists them.", "The remaining notes are on the crystal's structure and ground state.", "r²SCAN can make the volume of a compound of divalent Eu 5% too small.", "r²SCAN can choose the wrong magnetic order in a metal."], "caution": "Some of these results are doubtful; see the notes after them.", "values": {"formation_energy_with_its_atom_put_in_its_element_eV": 1.59, "the_same_with_no_atom_moved_eV": 3.16, "element_as": "orthorhombic S₈ (space group Fddd)", "change_of_net_moment_muB": 2.0}, "structure": {"cell": {"a": 11.714, "c": 3.915}, "sites": [["Eu", "2c", "1/3", "2/3", 0], ["Eu", "3f", 0.2866, 0, 0], ["Zr", "3g", 0.6745, 0, 0.5], ["S", "3f", 0.5327, 0, 0], ["S", "3f", 0.8221, 0, 0], ["S", "6k", 0.196, 0.4477, 0.5]], "relaxed_in": "r²SCAN", "starting_structure": "a calculated one from the Materials Project"}, "ground_state": {"method": "r²SCAN", "program": "dft", "energy_above_hull_meV_per_atom": 0, "magnetic_order": "ferromagnetic", "kind_of_order_is_decided_in_this_method": false}, "notes_on_the_results": {"notes": ["Those differ slightly, which adds to the error of any difference between the runs, and can by itself fail a check.", "Of the sites that DFT relaxed, the cheapest is S1.", "Relaxing moves the nearest atoms: 2 Zr by 0.37 Å outwards; 1 Eu by 0.17 Å outwards.", "A learned potential (PET-OMat) gave DFT its first guesses, and found no other low minimum by pushing the atoms around this vacancy. From the undistorted crystal, DFT reached the same energy. Also relaxed: S2, 0.36 eV higher (its largest move is Zr's 0.43 Å); S3, 1.06 eV higher (its largest move is Zr's 0.28 Å). That comparison is only on the relaxation's coarser k-points.", "The remaining notes are on the crystal's structure and ground state.", "The magnetic order is undecided, since the lowest states are too close to rank with confidence.", "A non-collinear magnetic order, of which none was calculated, is likely to be lower.", "r²SCAN puts europium's filled 4f states too high, which often closes a gap, and then makes its magnetic order unreliable. In that functional the crystal's electrons nearly fill whole bands, so the real one may well be a semiconductor."]}, "run_times": {"this_property": ["The learned potential PET-OMat, relaxations of a supercell with a vacancy (59 atoms, 3 defect positions): 51 s on 16 vCPUs (AMD EPYC).", "r²SCAN relaxation in a fixed cell, 5 runs (3×3×3 k-mesh, spin-polarised): from 2.3 min (60 atoms, 5 steps) to 4.7 min (59 atoms, 5 steps) on 16 vCPUs, summing to 18 min.", "r²SCAN relaxation in a fixed cell (59 atoms, 3×3×3 k-mesh, spin-polarised, 5 steps): 45 min on 16 vCPUs (AMD EPYC).", "r²SCAN single point (20 atoms, 375 k-points, spin-polarised): 3.1 min on 16 vCPUs (AMD EPYC).", "r²SCAN single point (20 atoms, 81 k-points, spin-polarised): 4.0 min on 4 vCPUs (AMD EPYC).", "r²SCAN single point (59 atoms, 3×3×3 k-mesh, spin-polarised): 44 min on 32 vCPUs (Intel Xeon).", "r²SCAN single point, 3 runs (59 atoms, spin-polarised): from 1.7 min (3×3×3 k-mesh) to 5.6 min (5×5×5 k-mesh) on 16 vCPUs (AMD EPYC), summing to 9.8 min.", "r²SCAN single point, with its SCF unconverged (59 atoms, 3×3×3 k-mesh, spin-polarised): 21 min on 16 vCPUs (AMD EPYC).", "Together these used 50 vCPU-hours.", "Its runs, timed or not, include those on the perfect crystal, but not any shared ones behind its element's energy."]}}